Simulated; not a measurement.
{"formula": "CoMnCrO4", "space_group": "Imma", "property": "orbital make-up of the electronic states", "method": {"name": "r²SCAN+U (U = 2.3 eV on Co, 1.7 eV on Mn and 1 eV on Cr), with Löwdin's projections of the states", "program": "our DFT code", "known_error": "In our tests on eleven compounds of Cr to Ni, VASP's U, which acts on other orbitals than our DFT code's, gave the d states 1 to 9 points more of the valence edge, in one made the lowest empty state another band's, and moved the d states' centre up by up to 0.4 eV and the anion's p down by up to 0.6 in the five where those were compared, while another choice of orbitals often changes a share by 10 to 60% of itself."}, "notes": ["Our DFT code projects the states on free atoms' orbitals, made orthogonal by Löwdin's method, and our own script averages over energy, so counts and shares are approximate.", "A shell's centre is the mean energy of the middle 80% of its filled states, over all its element's atoms, and its marks are the means around their 10% and 90% points. Its count includes its share of the bonds, so a formally empty shell has one too.", "What a shell has below the lowest energy that is counted, as in the 2s bands of N, O and F, is left out, so its count can be short.", "Energies are from the valence-band top, and states are counted down to −12 eV. A shell may have gaps between its marks, so its centre is a mean and needn't be a level. Weight in a distant band can pull a mark far out, and the centre too.", "The U lowers the filled states of the shell that it acts on and raises the empty ones, so these figures depend on its size.", "The shares of the highest filled and the lowest empty state are means over any states that are degenerate with them. Those within 0.3 eV can differ, since a flatter band nearby can outweigh that state.", "The rest of the states lies in shells that aren't named, such as most elements' outer s, or in no orbital, as between the atoms. Most metals' empty p shells aren't projected on, so their neighbours' counts and shares take in part of that weight.", "The remaining notes are on the crystal's structure and ground state.", "In our tests on oxides, the gap in r²SCAN with a U missed measured ones by 0.5 eV on average, and was about as often too wide as too narrow.", "r²SCAN+U can choose the wrong magnetic order, or give one to a crystal that really has none."], "caution": "The crystal's structure or ground state is in some doubt; see the notes after the results.", "values": {"filled_shells": {"Co 3d": {"electrons_per_atom": 7.1, "centre_eV": -2.68, "lower_mark_eV": -5.6, "upper_mark_eV": -1.2}, "Mn 3d": {"electrons_per_atom": 5.2, "centre_eV": -2.3, "lower_mark_eV": -5.1, "upper_mark_eV": -0.4}, "Cr 3d": {"electrons_per_atom": 4.1, "centre_eV": -2.22, "lower_mark_eV": -5.7, "upper_mark_eV": -0.3}, "O 2p": {"electrons_per_atom": 5.1, "centre_eV": -3.94, "lower_mark_eV": -6.0, "upper_mark_eV": -1.2}}, "shares_within_0.3_eV_of_the_valence_band_top_percent": {"O 2p": 36, "Cr 3d": 28, "Mn 3d": 27, "Co 3d": 6, "the rest": 4}, "shares_within_0.3_eV_of_the_conduction_band_bottom_percent": {"Co 3d": 66, "O 2p": 17, "Mn 3d": 3, "Cr 3d": 2, "the rest": 12}, "shares_of_the_highest_filled_state_percent": {"O 2p": 43, "Mn 3d": 34, "Cr 3d": 17, "Co 3d": 3, "the rest": 4}, "shares_of_the_lowest_empty_state_percent": {"Co 3d": 70, "O 2p": 9, "Mn 3d": 4, "the rest": 18}}, "structure": {"cell": {"a": 5.86, "b": 5.899, "c": 8.348}, "sites": [["Co", "4c", 0.25, 0.25, 0.25], ["Mn", "4e", 0, 0.25, 0.6244], ["Cr", "4a", 0, 0, 0], ["O", "8h", 0, 0.0333, 0.2379], ["O", "8i", 0.2253, 0.25, 0.0182]], "relaxed_in": "r²SCAN+U (U = 2.3 eV on Co, 1.7 eV on Mn and 1 eV on Cr)", "starting_structure": "a calculated one from the Materials Project"}, "ground_state": {"method": "r²SCAN+U", "program": "our DFT code", "energy_above_hull_meV_per_atom": 75, "magnetic_order": "antiferromagnetic"}, "notes_on_the_results": {"notes": ["The remaining notes are on the crystal's structure and ground state.", "In its magnetic order, a distortion shifts atoms by up to 0.01 Å, which is averaged out in the structure that is given."]}, "run_times": {"this_property": ["Our DFT code, r²SCAN+U single point with density of states (28 atoms, 75 k-points, 700-point k-mesh for the density of states, spin-polarised): 5.8 min on 16 vCPUs (AMD EPYC)."]}}